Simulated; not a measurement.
{"formula": "K3Y3PaS8", "space_group": "R-3m", "property": "refractive index and optical absorption", "method": {"name": "r²SCAN+rVV10 by independent particles, moved to HSE06's gap, without excitons, local fields, phonons or spin–orbit coupling", "program": "dft", "known_error": "We have no test on magnets, and in our tests on 54 other crystals with direct gaps over 1.2 eV, it missed the refractive index measured below the gap by 3% on average."}, "notes": ["Spin–orbit coupling, which is left out, splits a partly filled f shell, and may change the gap and this spectrum markedly.", "The onsets share the error of HSE06's gap. We have no test on such magnets, and in our tests on four magnetic dioxides of actinides HSE06 missed the measured gap by 0.3 eV on average.", "The remaining notes are on the crystal's structure and ground state.", "Few compounds of Pa have been made, so a missing competing phase is likelier than usual.", "A partly filled 5f shell has several states in r²SCAN, and a calculation can end in one that is up to 0.1 eV per atom above the lowest, with another gap and another ranking of the magnetic orders.", "r²SCAN puts the filled 5f levels of protactinium too high and the empty ones too low, so the real gap may be much wider than r²SCAN's.", "With spin–orbit coupling a gap in r²SCAN+rVV10 is usually too narrow, so it needn't be nearer the real one than the gap without.", "r²SCAN+rVV10 can choose the wrong magnetic order, or give one to a crystal that really has none."], "caution": "Some of these results are doubtful; see the notes after them.", "values": {"refractive_index_at_long_wavelengths": 2.09, "electronic_permittivity": 4.38, "refractive_index_at_589_nm": 2.24, "refractive_index_at_589_nm_by_polarisation": {"across c": 2.33, "along c": 2.04}, "birefringence_at_long_wavelengths": 0.137, "birefringence_at_589_nm": 0.291, "abbe_number": null, "onset_of_direct_absorption_at_1_per_μm_eV": 2.0, "onset_above_band_gap_eV": 0.2, "onset_of_direct_absorption_at_10_per_μm_eV": 4.68, "direct_absorption_at_589_nm_per_μm": 3.1, "efficiency_of_an_ideal_solar_cell_0.5_μm_thick_by_direct_absorption_percent": 16.4}, "structure": {"cell": {"a": 8.042, "c": 22.028}, "sites": [["K", "9d", 0.5, 0, 0.5], ["Y", "9e", 0.5, 0, 0], ["Pa", "3a", 0, 0, 0], ["S", "6c", 0, 0, 0.2659], ["S", "18h", 0.1659, 0.8341, 0.0669]], "relaxed_in": "r²SCAN+rVV10", "starting_structure": "a calculated one from the Alexandria database"}, "ground_state": {"method": "r²SCAN+rVV10", "program": "dft", "energy_above_hull_meV_per_atom": 21, "magnetic_order": "ferromagnetic", "kind_of_order_is_decided_in_this_method": false}, "notes_on_the_results": {"notes": ["Every transition is moved up by 1.30 eV, which makes the least direct gap 1.80 eV, as in HSE06. That is also its band gap.", "The transition across r²SCAN+rVV10's least direct gap, at Γ, is weak: its Kane energy 2|p|²/m is 0.01 eV, as a mean over polarisations (0.00 across c and 0.03 along c). The first transition at that point whose mean Kane energy is 1 eV or more lies 2.62 eV higher.", "The polarisations' onsets lie close together: their spread, from where one reaches 1 per μm to where all do, is 0.07 eV.", "Up to 9 eV, the mean ε₂, smoothed by 0.1 eV, has peaks of 0.42 at 2.1 eV, 0.27 at 3.2 eV, 6.2 at 5.3 eV and 6.9 at 8.2 eV.", "Light of 589 nm lies above the direct gap, so the index there is the real part of a complex one, which we haven't tested and which can change fast with the wavelength. The mean index doesn't rise from 656 nm to 486, where it is 2.20 and 2.17, so it has no Abbe number.", "Sunlight (AM1.5G) offers 19.6 mA/cm² above the band gap of 1.80 eV, of which a film 500 nm thick on a mirror, with no reflection at its front, absorbs 11.9. With only the radiative loss of a perfect absorber with that gap, a film's efficiency would be 16.4%. That is as uncertain as the absorption near the edge.", "The shift exceeds the gap that it corrects, so the strength of the absorption near the edge is uncertain. Where that absorption is strong, the index is uncertain too, even at long wavelengths. In a magnet one shift for all transitions is crude, and those within an ion's own shell, which colour many such crystals, are missing. With Pa, spin–orbit coupling could lower the edge by anything from almost nothing to about 1.2 eV, and no value from this spectrum is corrected for that. If p, d or f levels of Pa form a band edge, spin–orbit coupling mixes them, which can brighten a weak or forbidden transition, though not one that parity forbids. r²SCAN+rVV10 misplaces the f levels of Pa, so the transitions from or to them are unreliable.", "The remaining notes are on the crystal's structure and ground state.", "The ground state's moments on protactinium are the spins alone, without the orbital moments that spin–orbit coupling brings. The real moments on protactinium, and their order, may be quite different, or they may vanish.", "The magnetic order is undecided, since the lowest states are too close to rank with confidence. The spins lie 8.0 Å or more apart and hardly couple, so they would be paramagnetic at all but the lowest temperatures.", "The gap depends on the order: in r²SCAN+rVV10 and on the same k-points, another state, with opposed spins and no net moment, has a gap that is 0.06 eV wider."]}, "run_times": {"this_property": ["HSE06 single point with band energies, 2 runs (15 atoms, 25 k-points, bands at 4 k-points, spin-polarised): 2.0 to 2.7 min each on 16 vCPUs.", "PBEsol+U single point, 6 runs (15 atoms, 2×2×2 k-mesh, spin-polarised): 13 s to 3.0 min each on 4 vCPUs (Intel Xeon), summing to 10 min.", "PBEsol+U search for the lowest filling of the orbitals (15 atoms, 2×2×2 k-mesh, spin-polarised, light settings): 15 s on 4 vCPUs (Intel Xeon).", "r²SCAN+rVV10 single point with independent-particle optics, 2 runs (15 atoms, 128 k-points, spin-polarised): 63 s (1 k-point for the optics, 51 empty bands) and 2.7 min (101 empty bands, k·p interpolation between the k-points) on 16 vCPUs.", "Together these used 3.0 vCPU-hours."]}}